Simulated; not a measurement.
{"formula": "CsRbSnSe2S", "space_group": "C2/m", "property": "orbital make-up of the electronic states", "method": {"name": "r²SCAN+rVV10, with Löwdin's projections of the states", "program": "our DFT code", "known_error": "In our tests on 61 crystals, our DFT code and VASP agreed within 0.05 eV on a centre and 1 point on a share nine times in ten, but another choice of orbitals often changes a share by 10 to 60% of itself, and typically moves a centre by 0.1 eV, or by 0.3 for an early metal's d and 0.7 for a metal's p."}, "notes": ["Our DFT code projects the states on free atoms' orbitals, made orthogonal by Löwdin's method, and our own script averages over energy, so counts and shares are approximate.", "A shell's centre is the mean energy of the middle 80% of its filled states, over all its element's atoms, and its marks are the means around their 10% and 90% points. Its count includes its share of the bonds, so a formally empty shell has one too.", "Energies are from the valence-band top, and states are counted down to −17 eV. A shell may have gaps between its marks, so its centre is a mean and needn't be a level. Weight in a distant band can pull a mark far out, and the centre too.", "The shares of the highest filled and the lowest empty state are means over any states that are degenerate with them. Those within 0.3 eV can differ, since a flatter band nearby can outweigh that state.", "The rest of the states lies in shells that aren't named, such as most elements' outer s, or in no orbital, as between the atoms. At the lowest empty state it is so large that the named shells are a poor description. Most metals' empty p shells aren't projected on, so their neighbours' counts and shares take in part of that weight.", "The empty d shell of Cs isn't projected on, so the other atoms' shares take in part of that weight.", "These states are calculated without spin–orbit coupling, which would split Cs 5p, Rb 4p, Se 4p and Sn 5p.", "The remaining notes are on the crystal's structure and ground state.", "The gap in r²SCAN+rVV10 is typically 20 to 30% too narrow, by our tests."], "values": {"filled_shells": {"Cs 5p": {"electrons_per_atom": 6.0, "centre_eV": -7.57, "lower_mark_eV": -7.7, "upper_mark_eV": -7.4}, "Rb 4p": {"electrons_per_atom": 6.0, "centre_eV": -10.07, "lower_mark_eV": -10.2, "upper_mark_eV": -10.0}, "Sn 5s": {"electrons_per_atom": 1.2, "centre_eV": -7.67, "lower_mark_eV": -13.1, "upper_mark_eV": -5.5}, "Sn 5p": {"electrons_per_atom": 2.1, "centre_eV": null, "lower_mark_eV": null, "upper_mark_eV": -1.8}, "Se 4p": {"electrons_per_atom": 4.9, "centre_eV": -0.85, "lower_mark_eV": -3.3, "upper_mark_eV": -0.2}, "S 3p": {"electrons_per_atom": 4.8, "centre_eV": -2.07, "lower_mark_eV": -4.8, "upper_mark_eV": -0.6}}, "shares_within_0.3_eV_of_the_valence_band_top_percent": {"Se 4p": 89, "S 3p": 7, "Sn 5p": 1, "the rest": 3}, "shares_within_0.3_eV_of_the_conduction_band_bottom_percent": {"Sn 5s": 30, "Se 4p": 26, "S 3p": 19, "Sn 5p": 4, "the rest": 21}, "shares_of_the_highest_filled_state_percent": {"Se 4p": 86, "S 3p": 11, "Sn 5p": 1, "the rest": 2}, "shares_of_the_lowest_empty_state_percent": {"Se 4p": 27, "Sn 5s": 19, "S 3p": 7, "the rest": 47}}, "structure": {"cell": {"a": 14.532, "b": 7.228, "c": 10.459, "beta": 127.46}, "sites": [["Cs", "4i", 0.2021, 0, 0.8255], ["Rb", "4i", 0.4176, 0, 0.645], ["Sn", "4i", 0.1237, 0, 0.1922], ["Se", "4i", 0.1157, 0, 0.4208], ["Se", "4i", 0.3144, 0, 0.2473], ["S", "4g", 0, 0.2517, 0]], "relaxed_in": "r²SCAN+rVV10", "starting_structure": "a calculated one from the Open Quantum Materials Database"}, "ground_state": {"method": "r²SCAN+rVV10", "program": "our DFT code", "energy_above_hull_meV_per_atom": 0, "magnetic_order": "none"}, "notes_on_the_results": {"notes": ["Part of Sn 5p lies far down, among the s bands, which pull its lower mark down to −11.9 eV, and can pull its centre too, which comes out at −4.88 eV, so neither is given as a value.", "The highest energy at which Cs 5p holds most of the states is −7.40 eV, and the next band begins 1.00 eV above that. The highest energy at which Rb 4p holds most of the states is −9.95 eV, and the next band begins 2.20 eV above that."]}, "run_times": {"this_property": ["Our DFT code, r²SCAN+rVV10 single point with density of states (12 atoms, 4×4×4 k-mesh, 9×9×9 k-mesh for the density of states): 37 s on 16 vCPUs (AMD EPYC)."]}}